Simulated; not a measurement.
{"formula": "CaCrO3", "space_group": "P-1", "property": "magnetocrystalline anisotropy and orbital moments", "method": {"name": "r²SCAN with spin–orbit coupling, in the projected form, by second variation", "program": "dft", "known_error": "Our tests hardly cover such a crystal, and so don't give its error. r²SCAN has no unique form for spins that can tilt. On 60 random magnets with small cells, in the DFT code but with older PAW data and coarser k-meshes, the spin–orbit part in its multicollinear form, which we trust less, differed from the projected form's by a median of 21%, and had the other sign for 6. In the projected form, second variation came within 10% of self-consistent runs for 56 of the 58 of those that had both."}, "notes": ["The anisotropy field is 2K/M, the magnetic hardness is √(K/μ₀M²), and the bound on the energy product is for a coercivity as large as that field.", "The anisotropy is for 0 K, and includes the dipolar energy. We haven't tested the orbital moments against measurements.", "An element's sites are numbered as they come in the structure.", "The remaining notes are on the crystal's structure and ground state.", "r²SCAN+U can choose the wrong magnetic order, or give one to a crystal that really has none."], "caution": "Some of these results are doubtful; see the notes after them.", "values": {"anisotropy_constant_MJ_per_m3": 0.15, "anisotropy_energy_meV_per_magnetic_atom": 0.055, "easy_axis": "[−0.26 0.16 1]", "hard_axis": "[1 0.96 0.41]", "direction_is_clear_of_the_known_error": null, "anisotropy_field_T": 0.94, "magnetic_hardness_parameter": 1.08, "bound_on_the_energy_product_kJ_per_m3": 32, "spin_magnetisation_T": 0.4, "orbital_moments_μB": {"spins along [−0.26 0.16 1]": {"Cr": -0.038}, "spins along [1 −0.71 0.72]": {"Cr": -0.03}}}, "structure": {"cell": {"a": 5.12, "b": 5.214, "c": 5.689, "alpha": 92.33, "beta": 113.9, "gamma": 118.86}, "sites": [["Ca", "2i", 0.2263, 0.3598, 0.0987], ["Cr", "2i", 0.1845, 0.8293, 0.5236], ["O", "2i", 0.0426, 0.98, 0.7199], ["O", "2i", 0.2505, 0.568, 0.7134], ["O", "2i", 0.3334, 0.8196, 0.2761]], "relaxed_in": "r²SCAN+U (U = 1 eV on Cr)", "starting_structure": "a calculated one from the Alexandria database"}, "ground_state": {"method": "r²SCAN+U", "program": "dft", "energy_above_hull_meV_per_atom": 97, "magnetic_order": "ferromagnetic"}, "notes_on_the_results": {"notes": ["These values may be far off, even in sign, since it is an insulator whose Cr has 2 of one spin's d orbitals, and none of the other's, over 80% full.", "Spin–orbit coupling is added to the collinear state by second variation. In r²SCAN the spin moments within atomic spheres are Cr 1.69, O3 −0.04 μB. This calculation leaves out the U, so its moments and gap differ from the ground state's. Without spin–orbit coupling, and on a rough k-mesh, the gap is about 0.5 eV.", "The easiest direction comes out as [−0.26 0.16 1]. Spins along [1 −0.71 0.72] cost 0.055 meV per magnetic atom more, and along [1 0.96 0.41], the hardest, 0.242. The barrier between the first two is K = 0.150 MJ/m³. In our tests on insulators semilocal functionals have missed by as much as this K, so which direction is easiest is in some doubt.", "In meV per magnetic atom, the energy along [1 −0.71 0.72] less that along [−0.26 0.16 1] is made of +0.060 from spin–orbit coupling in second variation and −0.006 from the dipolar fields between the atoms (without a sample's shape). Half the change in each element's spin–orbit energy is Ca −0.001, Cr +0.060, O +0.001. That splits what two elements cause together equally between them, and would add up to the first part if second order were exact.", "Orbital moments are means over a site's atoms, projected on orthogonalised (Löwdin) atomic orbitals, in second variation, and positive where parallel to the atom's spin.", "The dipolar part is summed over the spin density of the run without spin–orbit coupling. It leaves out each atom's field on itself, taking an atom to be all the points that lie nearest to it. With touching spheres as the atoms, it would be −0.007 meV per magnetic atom, in place of −0.006.", "In its projected form, r²SCAN sees the spin density only along the direction that is being tested, so a tilt of the spins away from that direction has no exchange field.", "The finest k-mesh has 1,200 points, with a smearing of 0.05 eV. The directions are compared by their free energies at that smearing. The PAW data and the cutoff, of 594 eV, are the defaults of the DFT code.", "The remaining notes are on the crystal's structure and ground state.", "Another structure of this formula, one from the Materials Project in space group Pnma, lies 52 meV per atom below the crystal.", "In our tests on oxides of tetravalent or pentavalent Cr, so narrow a gap in r²SCAN with a U was typically a quarter of HSE06's. So it may be several times too narrow, though the only one that we could set against measurement was too wide."]}, "run_times": {"this_property": ["r²SCAN single point (10 atoms, 150 k-points, spin-polarised): 63 s on 4 vCPUs (Intel Xeon).", "NumPy and SciPy, dipolar sum over the spin density: 11 s on 4 vCPUs (Intel Xeon).", "r²SCAN single point with force-theorem magnetic anisotropy, continued from the converged state (10 atoms, 150 k-points, 1,200-point k-mesh for the non-self-consistent bands, spin-polarised): 11 min on 4 vCPUs (Intel Xeon).", "Together these used 49 vCPU-minutes."]}}